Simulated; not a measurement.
{"formula": "Y6Sn2SbSe3", "space_group": "C2/m", "property": "orbital make-up of the electronic states", "method": {"name": "r²SCAN+rVV10, with Löwdin's projections of the states", "program": "our DFT code", "known_error": "In our tests on 61 crystals, our DFT code and VASP agreed within 0.05 eV on a centre and 1 point on a share nine times in ten, but another choice of orbitals often changes a share by 10 to 60% of itself, and typically moves a centre by 0.1 eV, or by 0.3 for an early metal's d and 0.7 for a metal's p."}, "notes": ["Our DFT code projects the states on free atoms' orbitals, made orthogonal by Löwdin's method, and our own script averages over energy, so counts and shares are approximate.", "A shell's centre is the mean energy of the middle 80% of its filled states, over all its element's atoms, and its marks are the means around their 10% and 90% points. Its count includes its share of the bonds, so a formally empty shell has one too.", "Energies are from the Fermi level, and states are counted down to −17 eV. A shell may have gaps between its marks, so its centre is a mean and needn't be a level. Weight in a distant band can pull a mark far out, and the centre too.", "Densities of states are of both spins, and are converged to about 5%, except beside narrow peaks and in dips. Those at the Fermi level are averaged over about 0.1 eV, so beside a steep edge they take in its tail.", "The rest of the states lies in shells that aren't named, such as most elements' outer s, or in no orbital, as between the atoms. Most metals' empty p shells aren't projected on, so their neighbours' counts and shares take in part of that weight.", "The d shell of Y is wide enough to take in part of the neighbours' states, so its weight in the filled states and at the Fermi level can be too high.", "These states are calculated without spin–orbit coupling, which would split Sb 5p, Se 4p and Sn 5p."], "structure": {"cell": {"a": 18.461, "b": 4.242, "c": 8.466, "beta": 103.04}, "sites": [["Y", "4i", 0.1657, 0, 0.5857], ["Y", "4i", 0.1687, 0, 0.0833], ["Y", "4i", 0.4992, 0, 0.7448], ["Sn", "4i", 0.3331, 0, 0.6666], ["Sb", "2a", 0, 0, 0], ["Se", "2c", 0, 0, 0.5], ["Se", "4i", 0.3347, 0, 0.1663]], "relaxed_in": "r²SCAN+rVV10", "starting_structure": "a calculated one from the Alexandria database"}, "values": {"filled_shells": {"Y 4d": {"electrons_per_atom": 2.0, "centre_eV": -2.98, "lower_mark_eV": null, "upper_mark_eV": -0.7}, "Sn 5s": {"electrons_per_atom": 1.3, "centre_eV": -7.37, "lower_mark_eV": -7.9, "upper_mark_eV": -5.9}, "Sn 5p": {"electrons_per_atom": 3.2, "centre_eV": -1.72, "lower_mark_eV": -3.4, "upper_mark_eV": -0.8}, "Sb 5s": {"electrons_per_atom": 1.5, "centre_eV": -9.79, "lower_mark_eV": -10.0, "upper_mark_eV": -8.8}, "Sb 5p": {"electrons_per_atom": 3.9, "centre_eV": -2.8, "lower_mark_eV": -4.1, "upper_mark_eV": -1.7}, "Se 4p": {"electrons_per_atom": 4.7, "centre_eV": -4.68, "lower_mark_eV": -5.5, "upper_mark_eV": -3.6}}, "states_at_the_fermi_level_per_eV_per_atom": 0.21, "mean_states_per_eV_per_atom_in_ranges_from_the_fermi_level": {"−1.5 to 0 eV": 0.37, "−0.3 to 0 eV": 0.2, "0 to 0.3 eV": 0.28, "0 to 1.5 eV": 0.46}, "shares_at_the_fermi_level_percent": {"Y 4d": 73, "Sn 5p": 13, "Se 4p": 6, "Sb 5p": 3, "the rest": 5}, "states_at_the_fermi_level_per_eV_per_atom_of_its_element": {"Y 4d": 0.31, "Sn 5s": 0.001, "Sn 5p": 0.17, "Sb 5s": 0.002, "Sb 5p": 0.076, "Se 4p": 0.048}}, "ground_state": {"method": "r²SCAN+rVV10", "program": "our DFT code", "energy_above_hull_meV_per_atom": 23, "magnetic_order": "none"}, "notes_on_the_results": {"notes": ["Part of Y 4d lies far down, among the s bands, which pull its lower mark down to −8.2 eV, so that isn't given as a value.", "Within 1.5 eV of the Fermi level the density of states, per eV and atom and averaged over about 0.1 eV, is highest (0.79) at the upper end of that range. Within 1.5 eV of the Fermi level it is lowest (0.18) at −0.35 eV."]}, "run_times": {"this_property": ["Our DFT code, r²SCAN+rVV10 single point with density of states (12 atoms, 405 k-points, 2,048-point k-mesh for the density of states): 1.8 min on 16 vCPUs (AMD EPYC)."]}}